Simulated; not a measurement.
{"formula": "Ba3In2O5Te", "space_group": "P4/mmm", "property": "elastic stiffness", "method": {"name": "r²SCAN, from the stresses under strains of about 1% with the atoms relaxed, at 0 K", "program": "dft", "known_error": "In our tests of r²SCAN on semiconductors and insulators without moments, the bulk modulus was typically 6% from the measured one (167 crystals), and the shear modulus 4%, mostly too high (57)."}, "notes": ["The constants are the independent ones, in Voigt's notation, with x along a and y in the plane of a and b.", "The first three moduli are a polycrystal's, as Hill's means of Reuss's and Voigt's bounds, and they give the sound speeds and the Debye temperature. The hydrostatic bulk modulus is a single crystal's, in the limit of zero pressure. The minimum conductivity is Cahill's estimate of what vibrations alone would carry in the same solid fully disordered, at high temperature, and isn't the crystal's.", "An elastically stable crystal can still have unstable vibrations.", "The values leave out spin–orbit coupling.", "The remaining notes are on the crystal's structure and ground state.", "The gap of an oxide of Zn, Cd, In or tetravalent Sn in r²SCAN is often half the real one.", "With spin–orbit coupling a gap in r²SCAN is usually too narrow, so it needn't be nearer the real one than the gap without."], "structure": {"cell": {"a": 4.266, "c": 11.963}, "sites": [["Ba", "1a", 0, 0, 0], ["Ba", "2g", 0, 0, 0.3347], ["In", "2h", 0.5, 0.5, 0.1727], ["O", "1c", 0.5, 0.5, 0], ["O", "4i", 0, 0.5, 0.1942], ["Te", "1d", 0.5, 0.5, 0.5]], "relaxed_in": "r²SCAN", "starting_structure": "a calculated one, made by putting other elements into a structure from the Materials Project or the Crystallography Open Database and relaxing it with the learned potential PET-OMat"}, "values": {"bulk_modulus_GPa": 76.8, "shear_modulus_GPa": 40.2, "young_modulus_GPa": 103, "poisson_ratio": 0.28, "elastically_stable": true, "elastic_constants_GPa": {"C11": 147, "C12": 86.1, "C13": 45.6, "C33": 87.0, "C44": 38.8, "C66": 64.0}, "density_g_per_cm3": 6.48, "hydrostatic_bulk_modulus_GPa": 71.8, "bulk_modulus_bounds_GPa": [71.8, 81.8], "shear_modulus_bounds_GPa": [38.4, 42.0], "universal_anisotropy_index": 0.61, "bulk_over_shear_modulus": 1.91, "young_moduli_along_x_y_z_GPa": [92.2, 92.2, 69.2], "linear_compressibilities_along_x_y_z_per_TPa": [2.56, 2.56, 8.81], "longitudinal_sound_speed_km_per_s": 4.49, "transverse_sound_speed_km_per_s": 2.49, "mean_sound_speed_km_per_s": 2.77, "debye_temperature_K": 305, "minimum_lattice_thermal_conductivity_W_per_m_K": 0.72}, "ground_state": {"method": "r²SCAN", "program": "dft", "energy_above_hull_meV_per_atom": 0, "magnetic_order": "none"}, "run_times": {"this_property": ["r²SCAN relaxation in a fixed cell for the elastic constants, 4 runs (11 atoms, 1,536 k-points): from 2.0 min (5 steps) to 3.1 min (6 steps) on 16 vCPUs (AMD EPYC), summing to 9.9 min."]}}